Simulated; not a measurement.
{"formula": "WOCl4", "space_group": "I4", "property": "the optical frequencies, with the atoms that move in each", "method": {"name": "lattice dynamics at Γ, starting from the crystal as relaxed in r²SCAN+D3", "program": "our DFT code", "run_in": "r²SCAN+D3", "as_run": ["Our DFT code calculated the vibrations at Γ by perturbation theory in r²SCAN+D3, for the relaxed crystal."], "in_general": "The harmonic frequencies at the zone centre of the primitive cell are calculated in the ground state's own method and magnetic order, for a metal or an insulator. They leave out the longitudinal shift, anharmonicity and the rest of the zone, so they can't show that a crystal is stable. Against 15 or more crystals' measurements, r²SCAN's and HSE06's highest frequency was typically 2 or 3% off, more if soft. Our DFT code gives the force constants, or VASP the forces on displaced atoms, from which our own scripts take them. The scripts impose the crystal's symmetry and the acoustic sum rule, and find the modes."}, "notes": ["Our DFT code calculated the vibrations at Γ by perturbation theory in r²SCAN+D3, for the relaxed crystal."], "caution": "Some of these results are doubtful; see the notes after them.", "structure": {"cell": {"a": 8.488, "c": 3.913}, "sites": [["W", "2a", 0, 0, 0], ["O", "2a", 0, 0, 0.4418], ["Cl", "8c", 0.069, 0.7413, 0.9245]], "relaxed_in": "r²SCAN+D3", "starting_structure": "a measured one from the Crystallography Open Database"}, "values": {"lowest_optical_vibration_at_Γ_in_cm⁻¹": 79, "highest_vibration_at_Γ_without_the_longitudinal_shift_in_cm⁻¹": 826}, "notes_on_the_results": {"notes": ["Optical vibrations at Γ in cm⁻¹, each with the element that has the largest share of its kinetic energy: 79 (100% Cl), 112 (100% Cl), 130 (×2, 93% Cl), 144 (×2, 85% Cl), 167 (60% Cl), 219 (100% Cl), 327 (100% Cl), 336 (×2, 64% O), 364 (×2, 67% Cl), 398 (99% Cl), 826 (94% O). In a polar crystal these are the transverse frequencies.", "Each element's frequency in cm⁻¹, if one of its atoms moved in every primitive cell, all in step, with the other atoms held, as a root mean square over sites and directions: W 205, O 534 and Cl 228. That leaves out the forces between an atom and its own copies, the nearest 3.9 Å away, so an atom that moved alone could be far faster. The root mean square of all the frequencies at Γ, with the three acoustic ones as zero, is 299 cm⁻¹."], "on_the_method": {"caveats": ["D3's coefficients change steeply with this crystal's size, which may have given it a false cell, energy, modulus or magnetic order."]}}, "run_times": {"this_calculation": ["Our DFT code, r²SCAN+D3 DFPT Γ-point phonons with their ground state (6 atoms, 160 k-points): 81 s on 16 vCPUs (Intel Xeon)."]}}